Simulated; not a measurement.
{"formula": "Sr4AlRuO8", "space_group": "Cmmm", "property": "effective masses", "method": {"name": "r²SCAN without spin–orbit coupling or phonons, as the bare bands' conductivity masses, averaged over each edge's carriers at 300 K", "program": "The DFT code and BoltzTraP2 26.3.1", "known_error": "We have no test on magnets or on bands as narrow as its electrons' and holes', whose masses depend strongly on the functional, and whose real carriers often hop as small polarons."}, "notes": ["A carrier's mass is the harmonic mean over directions.", "The distance to the next band is the least at one k-point, among the states within 0.1 eV of the edge.", "The masses are averaged over magnetic domains.", "The moments are held in their order, which a real crystal may have lost at 300 K. Another order, even of nearly the same energy, can halve or double a heavy mass.", "The remaining notes are on the crystal's structure and ground state.", "r²SCAN can choose the wrong magnetic order, or give one to a crystal that really has none."], "caution": "Some of these results are doubtful; see the notes after them.", "values": {"electron_mass_mₑ": 7.1, "electron_masses_by_direction_mₑ": {"along a": 6.0, "along c": 6.9, "along b": 9.1}, "electron_density_of_states_mass_mₑ": 6.0, "effective_density_of_conduction_states_at_300_K_per_cm3": 3.7e+20, "distance_to_the_next_conduction_band_of_its_spin_eV": 0.01, "hole_mass_mₑ": 4.7, "hole_masses_by_direction_mₑ": {"along c": 3.7, "along a": 4.2, "along b": 7.5}, "hole_density_of_states_mass_mₑ": 6.4, "effective_density_of_valence_states_at_300_K_per_cm3": 4.1e+20, "distance_to_the_next_valence_band_of_its_spin_eV": 0.0}, "structure": {"cell": {"a": 5.434, "b": 12.527, "c": 5.431}, "sites": [["Sr", "4i", 0, 0.3528, 0], ["Sr", "4j", 0, 0.1435, 0.5], ["Al", "2a", 0, 0, 0], ["Ru", "2c", 0.5, 0, 0.5], ["O", "4i", 0, 0.1541, 0], ["O", "4j", 0, 0.3408, 0.5], ["O", "8o", 0.2486, 0, 0.249]], "relaxed_in": "r²SCAN", "starting_structure": "a calculated one, made by putting other elements into a structure from the Materials Project or the Crystallography Open Database and relaxing it with the learned potential PET-OMat"}, "ground_state": {"method": "r²SCAN", "program": "dft", "energy_above_hull_meV_per_atom": 0, "magnetic_order": "antiferromagnetic"}, "notes_on_the_results": {"notes": ["The gap of these bands, 1.33 eV, is well under HSE06's, 2.47, so their edges may be other states than the real ones, or have other shapes.", "The magnetic cell is twice as large as the crystal's primitive cell. That folds the bands, so the next band can be the same one, brought from another wavevector.", "The remaining notes are on the crystal's structure and ground state.", "Without a U, the gap in r²SCAN of a compound with moments on an open d shell can be several times too narrow.", "The ground state leaves out spin–orbit coupling, which is strong on Ru, and can change or remove the moments, and with them the order and any gap."]}, "run_times": {"this_property": ["r²SCAN single point with band energies, 5 runs (28 atoms, 120 k-points, spin-polarised): from 36 s (bands at 46 k-points) to 1.9 min (bands at 320 k-points) on 16 vCPUs (AMD EPYC), summing to 6.5 min.", "BoltzTraP2, band interpolation and Boltzmann transport (28 atoms, 14 bands, 534 irreducible k-points): 9 s on 4 vCPUs (AMD EPYC).", "Together these used 1.8 vCPU-hours."]}}